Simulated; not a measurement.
{"material": "Pnma Ni₂Si(001) on Pm-3m SrHg(111)", "family": "joints between two conductors", "design": {"substrate": "SrHg", "film": "Ni2Si", "fit": 1}, "method": "One abrupt interface between two stoichiometric slabs in vacuum, at 0 K, with the film strained to the substrate. Indices are on the axes of each space group's standard setting. Each crystal was relaxed beforehand in r²SCAN+rVV10 in VASP. The learned potential PET-MAD ranked its faces and endings, and with D3 chose the arrangement, and but for magnetic metals and some other magnets set the film's thinning and inner displacements and each slab's far face, which DFT holds as they are. r²SCAN+rVV10 in our DFT code (PAW, 480 eV, dipole correction) relaxed up to 6 Å on each side of the interface, and the same atoms of each slab alone, for up to three pairs of endings. The values are those of the pair with the highest work of separation less the cost of its two cuts, which is the potential's less what the bare slabs gain in DFT.", "check_against_measurements": {"summary": "The works were compared with published values for 30 pairs. The 6 pairs of solid elements, whose values rest on estimated surface energies, were 0.27 J/m² off (root mean square), but the 24 of a metal on a carbide, nitride or boride, mostly measured as liquid drops and then raised by 28% (the median by which the solid metals' calculated surface energies exceed their liquids' measured surface tensions), were 1.3 J/m² too high on average, and their differences hardly beat predicting none (1.15 against 1.26 J/m²). The work functions of 41 faces, nearly all of elements, were 0.31 eV off, and 0.11 eV too low on average. Works between other compounds, and the distance, are unchecked. About a fifth of the library was added after this comparison: most of its magnets, ordered alloys and semimetals, every crystal of over 24 atoms, and those with Pr, Nd or a noble gas.", "properties": {"work of separation": {"bar": "missed, with an error in a change of 1.18 J/m², against a bar of 0.45 and 1.44 for predicting no change", "least_change_taken_as_resolved": "1.45 J/m²"}, "contact potential": {"bar": "missed, with an error in a change of 0.41 eV, against a bar of 0.30 and 0.82 for predicting no change", "least_change_taken_as_resolved": "0.45 eV"}}}, "warnings": ["Nothing tests how far the two crystals would react in time, or whether this interface could be grown. Other faces, endings or oxygen contents can give very different values."], "substrate": {"formula": "SrHg", "space_group": "Pm-3m", "lattice_lengths_A": [3.949, 3.949, 3.949], "face": "(111)", "cells_in_the_ending": 1, "outer_planes_before_relaxing": "Hg, Sr at 1.1 Å, Hg at 2.3 Å", "on_the_relaxed_bare_face": "each element's outermost atom lies at a depth of 0.0 Å for Hg and 0.6 Å for Sr", "bare_work_function_eV": 3.01}, "film": {"formula": "Ni2Si", "space_group": "Pnma", "lattice_lengths_A": [4.913, 3.698, 6.996], "face": "(001)", "cells_in_the_ending": 1, "outer_planes_before_relaxing": "Ni, Si at 0.6 Å, Ni at 1.0 Å, Ni at 1.9 Å", "on_the_relaxed_bare_face": "each element's outermost atom lies at a depth of 0.0 Å for Ni and 0.5 Å for Si", "note": "The lattice lengths are the unstrained crystal's, and the bare levels the strained film's.", "bare_work_function_eV": 4.71}, "fit": "6 cells of Ni₂Si(001) on 4 of SrHg(111), with [100] along [1-21], in 108.0 Å² and 192 atoms; the film is strained by +0.7% and −1.6% in the plane and +0.5% along its normal", "values": {"work_of_separation_J_per_m2": 2.24, "shortest_distance_across_A": 2.52, "contact_potential_eV": 1.71}, "standard_errors": {}, "definitions": {"work_of_separation_J_per_m2": "The energy to part the interface into two relaxed slabs, with the film still strained.", "shortest_distance_across_A": "The shortest distance between an atom of the substrate and one of the film.", "contact_potential_eV": "The film's work function less the substrate's, on the bare faces that join."}, "search": ["the learned potential PET-MAD, with D3's dispersion, relaxed 96 placings of 6 pairs of endings, and has a work of separation of 2.34 J/m² for this one", "SrHg ends, before relaxing and in one cell of its face, in Hg, Sr at 1.1 Å, Hg at 2.3 Å", "Ni₂Si ends, before relaxing and in one cell of its face, in Ni, Si at 0.6 Å, Ni at 1.0 Å, Ni at 1.9 Å"], "other_endings": ["in the same DFT with SrHg ending in Sr, Hg at 1.1 Å, Sr at 2.3 Å, which ranks 0.22 J/m² behind: contact potential +2.17 eV and work of separation 2.04 J/m², with a bare work function of 2.54 eV for SrHg and Ni–Hg nearest across (its joined cell's furthest atom, of Sr, moved 0.46 Å)", "in the same DFT with Ni₂Si ending in Ni, Si at 0.4 Å, Ni at 1.0 Å, Ni at 1.6 Å, which ranks 0.24 J/m² behind: contact potential +1.58 eV and work of separation 1.97 J/m², with a bare work function of 4.58 eV for Ni₂Si and Ni–Hg nearest across (its joined cell's furthest atom, of Hg, moved 1.34 Å; less sure, for a rearranged joined cell)"], "bonding": "shortest distance across 2.52 Å (Ni–Hg, the film's atom first); contacts within 1.17 times their covalent radii and 0.7 Å of both atoms' shortest: Ni–Hg 11.1 per nm² at 2.52–2.85 Å, Ni–Sr 7.4 per nm² at 2.94–3.47 Å, Si–Sr 5.6 per nm² at 3.12–3.43 Å", "structure": {"cell_A": [[0.0, 9.672, 0.0], [-11.168, 0.0, 0.0], [0.0, 0.0, 40.32]], "symbols": "Sr Hg Sr Hg Sr Hg Sr Hg Sr Hg Sr Hg Sr Hg Sr Hg Sr Hg Sr Hg Sr Hg Sr Hg Sr Hg Sr Hg Sr Hg Sr Hg Sr Hg Sr Hg Sr Hg Sr Hg Sr Hg Sr Hg Sr Hg Sr Hg Ni Si Ni Ni Si Ni Ni Si Ni Ni Si Ni Ni Si Ni Ni Si Ni Ni Si Ni Ni Si Ni Ni Si Ni Ni Si Ni Ni Si Ni Ni Si Ni Ni Si Ni Ni Si Ni Ni Si Ni Ni Si Ni Ni Si Ni Ni Si Ni Ni Si Ni Ni Si Ni Ni Si Ni Ni Si Ni Ni Si Ni Ni Si Ni Ni Si Ni Ni Si Ni Ni Si Ni Ni Si Ni Ni Si Ni Ni Si Ni Ni Si Ni Ni Si Ni Ni Si Ni Ni Si Ni Ni Si Ni Ni Si Ni Ni Si Ni Ni Si Ni Ni Si Ni Ni Si Ni Ni Si Ni Ni Si Ni Ni Si Ni Ni Si Ni Ni Si Ni Ni Si Ni Ni Si Ni Ni Si Ni", "substrate_atoms": 48, "positions_from_the_learned_potential_A": [[-5.58, 9.67, 6.78], [-5.58, 3.22, 7.95], [-2.79, 1.61, 9.12], [-5.58, 0.0, 10.18], [-5.58, 3.22, 11.38], [-2.79, 1.61, 12.5], [-5.58, 0.0, 13.64], [-5.62, 3.16, 14.89], [-2.73, 1.59, 15.7], [-5.63, 9.62, 16.9], [-5.01, 2.8, 18.52], [-2.34, 1.16, 18.7], [-8.37, 4.84, 6.78], [-8.37, 8.06, 7.95], [-5.58, 6.45, 9.12], [-8.37, 4.84, 10.18], [-8.37, 8.06, 11.38], [-5.58, 6.45, 12.5], [-8.38, 4.84, 13.64], [-8.4, 8.11, 14.82], [-5.62, 6.39, 15.68], [-8.33, 4.87, 17.13], [-8.3, 8.01, 18.47], [-5.94, 5.91, 18.66], [-11.16, 9.67, 6.78], [-11.17, 3.22, 7.95], [-8.37, 1.61, 9.12], [-11.17, 0.0, 10.18], [-11.17, 3.22, 11.38], [-8.38, 1.61, 12.5], [-0.0, 0.0, 13.64], [-11.13, 3.28, 14.78], [-8.41, 1.64, 16.03], [-0.02, 0.03, 17.16], [-0.01, 3.23, 18.44], [-8.1, 2.71, 19.18], [-2.79, 4.84, 6.78], [-2.79, 8.06, 7.95], [-11.16, 6.45, 9.12], [-2.79, 4.84, 10.18], [-2.79, 8.06, 11.38], [-0.0, 6.45, 12.5], [-2.79, 4.84, 13.64], [-2.77, 8.02, 14.88], [-11.17, 6.48, 16.04], [-2.84, 4.84, 17.11], [-3.41, 7.78, 18.53], [-0.26, 7.53, 19.18], [-0.4, 2.94, 33.54], [-2.26, 6.62, 33.04], [-2.26, 4.32, 32.65], [-0.4, 5.89, 31.87], [-0.4, 3.66, 31.43], [-2.26, 7.28, 30.74], [-2.26, 4.87, 30.2], [-0.4, 6.07, 29.55], [-0.4, 3.51, 29.15], [-2.26, 6.71, 28.33], [-2.26, 4.14, 27.94], [-0.4, 5.34, 27.28], [-0.4, 2.92, 26.68], [-2.26, 6.55, 26.03], [-2.26, 4.28, 25.65], [-0.4, 5.93, 24.83], [-0.4, 3.65, 24.43], [-2.26, 7.29, 23.76], [-2.25, 4.87, 23.19], [-0.39, 6.09, 22.56], [-0.42, 3.47, 22.1], [-2.25, 6.77, 21.29], [-2.26, 4.14, 20.83], [-0.44, 5.34, 20.39], [-0.4, 7.77, 33.54], [-2.26, 1.78, 33.04], [-2.26, 9.15, 32.65], [-0.4, 1.05, 31.87], [-0.4, 8.5, 31.43], [-2.26, 2.45, 30.74], [-2.26, 0.03, 30.2], [-0.4, 1.23, 29.55], [-0.4, 8.35, 29.15], [-2.26, 1.87, 28.33], [-2.26, 8.97, 27.94], [-0.4, 0.5, 27.28], [-0.4, 7.76, 26.68], [-2.26, 1.72, 26.03], [-2.26, 9.11, 25.66], [-0.4, 1.1, 24.81], [-0.4, 8.48, 24.46], [-2.26, 2.46, 23.76], [-2.26, 0.05, 23.28], [-0.39, 1.2, 22.48], [-0.37, 8.34, 22.16], [-2.25, 1.89, 21.31], [-2.25, 9.09, 21.07], [-0.35, 0.44, 20.27], [-4.12, 2.94, 33.54], [-5.98, 6.62, 33.04], [-5.98, 4.32, 32.65], [-4.12, 5.89, 31.87], [-4.12, 3.66, 31.43], [-5.98, 7.28, 30.74], [-5.98, 4.87, 30.2], [-4.12, 6.07, 29.55], [-4.12, 3.51, 29.15], [-5.98, 6.71, 28.33], [-5.98, 4.14, 27.94], [-4.12, 5.34, 27.28], [-4.12, 2.92, 26.68], [-5.98, 6.55, 26.03], [-5.98, 4.28, 25.66], [-4.12, 5.93, 24.81], [-4.12, 3.65, 24.42], [-5.98, 7.29, 23.74], [-5.98, 4.88, 23.27], [-4.12, 6.06, 22.5], [-4.1, 3.48, 22.1], [-5.99, 6.72, 21.27], [-6.0, 4.26, 21.06], [-4.07, 5.31, 20.34], [-4.12, 7.77, 33.54], [-5.98, 1.78, 33.04], [-5.98, 9.15, 32.65], [-4.12, 1.05, 31.87], [-4.12, 8.5, 31.43], [-5.98, 2.45, 30.74], [-5.98, 0.03, 30.2], [-4.12, 1.23, 29.55], [-4.12, 8.35, 29.15], [-5.98, 1.87, 28.33], [-5.98, 8.97, 27.94], [-4.12, 0.5, 27.28], [-4.12, 7.76, 26.68], [-5.98, 1.72, 26.03], [-5.98, 9.12, 25.65], [-4.12, 1.09, 24.83], [-4.13, 8.48, 24.43], [-5.98, 2.46, 23.77], [-5.98, 0.03, 23.19], [-4.12, 1.26, 22.55], [-4.14, 8.3, 22.11], [-6.0, 1.94, 21.32], [-5.98, 8.99, 20.83], [-4.16, 0.5, 20.42], [-7.84, 2.94, 33.54], [-9.71, 6.62, 33.04], [-9.71, 4.32, 32.65], [-7.84, 5.89, 31.87], [-7.84, 3.66, 31.43], [-9.71, 7.28, 30.74], [-9.71, 4.87, 30.2], [-7.84, 6.07, 29.55], [-7.84, 3.51, 29.15], [-9.7, 6.71, 28.33], [-9.7, 4.14, 27.94], [-7.84, 5.34, 27.28], [-7.84, 2.92, 26.68], [-9.7, 6.55, 26.03], [-9.71, 4.28, 25.66], [-7.84, 5.94, 24.81], [-7.85, 3.64, 24.46], [-9.7, 7.3, 23.76], [-9.71, 4.88, 23.27], [-7.85, 6.05, 22.47], [-7.87, 3.5, 22.16], [-9.7, 6.76, 21.28], [-9.75, 4.28, 21.04], [-7.91, 5.27, 20.28], [-7.84, 7.77, 33.54], [-9.71, 1.78, 33.04], [-9.71, 9.15, 32.65], [-7.84, 1.05, 31.87], [-7.84, 8.5, 31.43], [-9.71, 2.45, 30.74], [-9.71, 0.03, 30.2], [-7.84, 1.23, 29.55], [-7.84, 8.35, 29.15], [-9.7, 1.87, 28.33], [-9.7, 8.97, 27.94], [-7.84, 0.5, 27.28], [-7.84, 7.76, 26.68], [-9.7, 1.72, 26.03], [-9.7, 9.11, 25.66], [-7.84, 1.09, 24.83], [-7.83, 8.48, 24.42], [-9.71, 2.46, 23.76], [-9.7, 0.05, 23.27], [-7.85, 1.25, 22.55], [-7.82, 8.31, 22.09], [-9.72, 1.92, 21.29], [-9.67, 9.13, 21.03], [-7.8, 0.51, 20.38]], "relaxed_positions_A": [[-5.58, 9.67, 6.78], [-5.58, 3.22, 7.95], [-2.79, 1.61, 9.12], [-5.58, 0.0, 10.18], [-5.58, 3.22, 11.38], [-2.79, 1.61, 12.5], [-5.58, 0.0, 13.64], [-5.57, 3.15, 14.87], [-2.72, 1.57, 15.69], [-5.56, 9.6, 16.86], [-5.0, 2.76, 18.5], [-2.33, 1.07, 18.71], [-8.37, 4.84, 6.78], [-8.37, 8.06, 7.95], [-5.58, 6.45, 9.12], [-8.37, 4.84, 10.18], [-8.37, 8.06, 11.38], [-5.58, 6.45, 12.5], [-8.38, 4.84, 13.64], [-8.42, 8.1, 14.84], [-5.64, 6.4, 15.68], [-8.32, 4.85, 17.11], [-8.24, 8.04, 18.45], [-5.95, 5.86, 18.68], [-11.16, 9.67, 6.78], [-11.17, 3.22, 7.95], [-8.37, 1.61, 9.12], [-11.17, 0.0, 10.18], [-11.17, 3.22, 11.38], [-8.38, 1.61, 12.5], [0.0, 0.0, 13.64], [-11.12, 3.27, 14.82], [-8.39, 1.64, 16.02], [-0.01, 0.02, 17.12], [-0.08, 3.25, 18.43], [-8.13, 2.74, 19.17], [-2.79, 4.84, 6.78], [-2.79, 8.06, 7.95], [-11.16, 6.45, 9.12], [-2.79, 4.84, 10.18], [-2.79, 8.06, 11.38], [0.0, 6.45, 12.5], [-2.79, 4.84, 13.64], [-2.8, 8.0, 14.87], [-11.16, 6.49, 16.03], [-2.85, 4.78, 16.94], [-3.37, 7.69, 18.51], [-0.21, 7.58, 19.18], [-0.4, 2.89, 33.58], [-2.26, 6.57, 33.08], [-2.27, 4.27, 32.69], [-0.4, 5.84, 31.91], [-0.4, 3.62, 31.47], [-2.27, 7.23, 30.78], [-2.26, 4.82, 30.24], [-0.4, 6.02, 29.59], [-0.4, 3.46, 29.19], [-2.26, 6.66, 28.37], [-2.26, 4.09, 27.98], [-0.4, 5.29, 27.32], [-0.4, 2.88, 26.73], [-2.26, 6.51, 26.07], [-2.26, 4.24, 25.68], [-0.4, 5.91, 24.86], [-0.41, 3.66, 24.43], [-2.26, 7.28, 23.84], [-2.27, 4.86, 23.2], [-0.4, 6.1, 22.59], [-0.42, 3.52, 22.1], [-2.26, 6.77, 21.36], [-2.27, 4.2, 20.84], [-0.43, 5.4, 20.4], [-0.4, 7.72, 33.58], [-2.26, 1.74, 33.08], [-2.27, 9.11, 32.69], [-0.4, 1.01, 31.91], [-0.4, 8.45, 31.47], [-2.27, 2.4, 30.78], [-2.26, -0.01, 30.24], [-0.4, 1.18, 29.59], [-0.4, 8.3, 29.19], [-2.26, 1.83, 28.37], [-2.26, 8.92, 27.98], [-0.4, 0.46, 27.32], [-0.4, 7.71, 26.73], [-2.26, 1.67, 26.07], [-2.27, 9.08, 25.7], [-0.4, 1.08, 24.85], [-0.4, 8.5, 24.47], [-2.26, 2.45, 23.81], [-2.26, 0.03, 23.27], [-0.4, 1.27, 22.54], [-0.38, 8.34, 22.18], [-2.25, 1.93, 21.32], [-2.25, 9.07, 21.07], [-0.36, 0.48, 20.34], [-4.13, 2.89, 33.58], [-5.99, 6.57, 33.08], [-5.99, 4.27, 32.69], [-4.13, 5.84, 31.91], [-4.13, 3.62, 31.47], [-5.99, 7.23, 30.78], [-5.99, 4.82, 30.24], [-4.12, 6.02, 29.59], [-4.13, 3.46, 29.19], [-5.99, 6.66, 28.37], [-5.99, 4.09, 27.98], [-4.12, 5.29, 27.32], [-4.12, 2.88, 26.73], [-5.99, 6.51, 26.07], [-5.98, 4.24, 25.7], [-4.13, 5.91, 24.85], [-4.12, 3.66, 24.44], [-5.99, 7.28, 23.8], [-5.99, 4.87, 23.27], [-4.13, 6.1, 22.56], [-4.1, 3.5, 22.12], [-6.0, 6.76, 21.31], [-6.0, 4.24, 21.06], [-4.11, 5.34, 20.4], [-4.13, 7.72, 33.58], [-5.99, 1.74, 33.08], [-5.99, 9.11, 32.69], [-4.13, 1.01, 31.91], [-4.13, 8.45, 31.47], [-5.99, 2.4, 30.78], [-5.99, -0.01, 30.24], [-4.12, 1.18, 29.59], [-4.13, 8.3, 29.19], [-5.99, 1.83, 28.37], [-5.99, 8.92, 27.98], [-4.12, 0.46, 27.32], [-4.12, 7.71, 26.73], [-5.99, 1.67, 26.07], [-5.99, 9.07, 25.68], [-4.12, 1.07, 24.86], [-4.13, 8.49, 24.44], [-5.99, 2.44, 23.84], [-5.98, 0.02, 23.19], [-4.12, 1.29, 22.58], [-4.15, 8.32, 22.12], [-5.99, 1.94, 21.36], [-5.98, 9.03, 20.83], [-4.14, 0.52, 20.45], [-7.85, 2.89, 33.58], [-9.71, 6.57, 33.08], [-9.71, 4.27, 32.69], [-7.85, 5.84, 31.91], [-7.85, 3.62, 31.47], [-9.71, 7.23, 30.78], [-9.71, 4.82, 30.24], [-7.85, 6.02, 29.59], [-7.85, 3.46, 29.19], [-9.71, 6.66, 28.37], [-9.71, 4.09, 27.98], [-7.85, 5.29, 27.32], [-7.85, 2.88, 26.73], [-9.71, 6.51, 26.07], [-9.72, 4.24, 25.7], [-7.85, 5.92, 24.85], [-7.85, 3.66, 24.47], [-9.71, 7.29, 23.83], [-9.71, 4.87, 23.27], [-7.85, 6.11, 22.54], [-7.88, 3.5, 22.17], [-9.7, 6.77, 21.33], [-9.74, 4.28, 21.02], [-7.89, 5.32, 20.34], [-7.85, 7.72, 33.58], [-9.71, 1.74, 33.08], [-9.71, 9.11, 32.69], [-7.85, 1.01, 31.91], [-7.85, 8.45, 31.47], [-9.71, 2.4, 30.78], [-9.71, -0.01, 30.24], [-7.85, 1.18, 29.59], [-7.85, 8.3, 29.19], [-9.71, 1.83, 28.37], [-9.71, 8.92, 27.98], [-7.85, 0.46, 27.32], [-7.85, 7.71, 26.73], [-9.71, 1.67, 26.07], [-9.7, 9.08, 25.7], [-7.84, 1.07, 24.86], [-7.84, 8.49, 24.43], [-9.71, 2.45, 23.83], [-9.71, 0.04, 23.27], [-7.85, 1.26, 22.58], [-7.82, 8.36, 22.09], [-9.72, 1.93, 21.34], [-9.68, 9.12, 21.02], [-7.82, 0.56, 20.4]], "largest_force_eV_per_A": 0.025}, "run_times": ["structure search with the learned potential PET-MAD and D3 (192 atoms): 517 s on 16 vCPUs (AMD EPYC).", "r²SCAN+rVV10 relaxation of a slab in our DFT code, 5 runs (144 to 192 atoms): 246 to 1,674 s each on 16 vCPUs (Intel Xeon).", "r²SCAN+rVV10 single point of a slab in our DFT code, 3 runs (192 atoms): 426 to 621 s each on 60 vCPUs (AMD EPYC, Intel Xeon).", "r²SCAN+rVV10 relaxation of a slab in our DFT code, 2 runs (48 atoms): 97 to 451 s each on 16 vCPUs (Intel Xeon).", "r²SCAN+rVV10 single point of a slab in our DFT code, 3 runs (48 to 144 atoms): 61 to 460 s each on 16 vCPUs (Intel Xeon).", "r²SCAN+rVV10 single point of a slab in our DFT code (48 atoms): 388 s on 16 vCPUs (Intel Xeon)."]}